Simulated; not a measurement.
{"formula": "FeB", "space_group": "Pnma", "property": "the elastic constants, and the bulk, shear and Young's moduli", "method": {"name": "small strains, starting from the crystal as relaxed in r²SCAN+D3", "program": "our DFT code", "run_in": "r²SCAN+D3", "as_run": ["Our DFT code strained the relaxed crystal, in r²SCAN+D3."], "in_general": "The cell is strained slightly along each independent direction, its atoms are relaxed, and the elastic constants are read from the stresses, in the ground state's own method and magnetic order. The moduli are Hill's means for a dense polycrystal at 0 K. They say how a perfect crystal gives at first, and nothing of when it yields or breaks. Our DFT code, VASP or ABINIT gives the forces and stresses, and our own scripts fit the constants to them. Outside our DFT code they also relax the atoms, and they correct VASP's stress for its cutoff."}, "notes": ["Our DFT code strained the relaxed crystal, in r²SCAN+D3."], "values": {"bulk_modulus_in_GPa": 243, "shear_modulus_in_GPa": 170, "Young's_modulus_in_GPa": 413}, "structure": {"cell": {"a": 5.459, "b": 2.917, "c": 4.033}, "sites": [["Fe", "4c", 0.1804, 0.25, 0.1208], ["B", "4c", 0.0358, 0.25, 0.6162]], "relaxed_in": "r²SCAN+D3", "starting_structure": "a measured one from the Crystallography Open Database"}, "notes_on_the_results": {"notes": ["Elastic constants in GPa (atoms relaxed under strains of about 2%, x along a and y in the plane of a and b, averaged over magnetic domains): C₁₁ = 365, C₁₂ = 180, C₁₃ = 127, C₂₂ = 506, C₂₃ = 123, C₃₃ = 475, C₄₄ = 198, C₅₅ = 160, C₆₆ = 203.", "A polycrystal, by Hill's mean: bulk modulus 243 GPa, shear modulus 170 GPa, Young's modulus 413 GPa, Poisson's ratio 0.22."]}, "run_times": {"this_calculation": ["Our DFT code, r²SCAN+D3 relaxation in a fixed cell for the elastic constants, 9 runs (16 atoms, 1,330 k-points, spin-polarised): from 1.7 min (3 steps) to 8.3 min (5 steps) on 16 vCPUs, summing to 35 min."]}}